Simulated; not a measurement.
{"formula": "YSbS3", "space_group": "P2_1/m", "property": "effective masses", "method": {"name": "r²SCAN+rVV10 without spin–orbit coupling or phonons, as the bare bands' conductivity masses, averaged over each edge's carriers at 300 K", "program": "The DFT code and BoltzTraP2 26.3.1", "known_error": "In our tests against HSE06 with spin–orbit coupling, r²SCAN's mean masses were 8% off for the electrons of 12 semiconductors and 13% off for the holes of nine, which were mostly too light."}, "notes": ["A carrier's mass is the harmonic mean over directions.", "The distance to the next band is the least at one k-point, among the states within 0.1 eV of the edge.", "Coordinates of k are in the reciprocal axes of the conventional cell.", "The remaining notes are on the crystal's structure and ground state.", "Without spin–orbit coupling, a narrow gap in r²SCAN+rVV10 of a compound of Sb, Te, Hg or Tl can be too wide as well as too narrow."], "caution": "The crystal's structure or ground state is in some doubt; see the notes after the results.", "values": {"electron_mass_mₑ": 0.8, "electron_masses_by_direction_mₑ": {"along b": 0.32, "at 8° from the normal to the ab plane": 1.9, "at 8° from a": 10}, "electron_density_of_states_mass_mₑ": 1.7, "effective_density_of_conduction_states_at_300_K_per_cm3": 5.5e+19, "conduction_bottom_at": "zone-boundary point k = (0, 0, 0.5)", "distance_to_the_next_conduction_band_eV": 0.58, "hole_mass_mₑ": 0.74, "hole_masses_by_direction_mₑ": {"at 9° from the normal to the bc plane": 0.45, "along b": 0.93, "at 9° from c": 1.3}, "hole_density_of_states_mass_mₑ": 0.85, "effective_density_of_valence_states_at_300_K_per_cm3": 2e+19, "valence_top_at": "zone-boundary point k = (0.5, 0, 0)", "distance_to_the_next_valence_band_eV": 0.4}, "structure": {"cell": {"a": 7.529, "b": 3.992, "c": 7.664, "beta": 94.54}, "sites": [["Y", "2e", 0.0853, 0.25, 0.241], ["Sb", "2e", 0.4096, 0.25, 0.8234], ["S", "2e", 0.1298, 0.25, 0.6258], ["S", "2e", 0.462, 0.25, 0.3345], ["S", "2e", 0.8115, 0.25, 0.9727]], "relaxed_in": "r²SCAN+rVV10", "starting_structure": "a calculated one from the Alexandria database"}, "ground_state": {"method": "r²SCAN+rVV10", "program": "dft", "energy_above_hull_meV_per_atom": 32, "magnetic_order": "none"}, "notes_on_the_results": {"notes": ["The remaining notes are on the crystal's structure and ground state.", "The crystal's relaxation moved far from the starting structure.", "The crystal's strongest bonds, judged by their lengths, formed layers before its relaxation, and now form a three-dimensional network."]}, "run_times": {"this_property": ["r²SCAN+rVV10 single point with band energies, 6 runs (10 atoms, 40 k-points): from 5 s (bands at 71 k-points) to 11 s (bands at 320 k-points) on 16 vCPUs (AMD EPYC), summing to 55 s.", "BoltzTraP2, band interpolation and Boltzmann transport (10 atoms, 4 bands, 624 irreducible k-points): 26 s on 4 vCPUs (AMD EPYC).", "Together these used 16 vCPU-minutes."]}}